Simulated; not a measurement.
{"formula": "V6Zn7", "space_group": "R-3m", "property": "orbital make-up of the electronic states", "method": {"name": "r²SCAN, with Löwdin's projections of the states", "program": "our DFT code", "known_error": "In our tests on 61 crystals, our DFT code and VASP agreed within 0.05 eV on a centre and 1 point on a share nine times in ten, but another choice of orbitals often changes a share by 10 to 60% of itself, and typically moves a centre by 0.1 eV, or by 0.3 for an early metal's d and 0.7 for a metal's p."}, "notes": ["Our DFT code projects the states on free atoms' orbitals, made orthogonal by Löwdin's method, and our own script averages over energy, so counts and shares are approximate.", "A shell's centre is the mean energy of the middle 80% of its filled states, over all its element's atoms, and its marks are the means around their 10% and 90% points. Its count includes its share of the bonds, so a formally empty shell has one too.", "In our tests against measurement (in arXiv:1505.05245 and arXiv:2007.11150), r²SCAN put the d states of Zn and Cd 1.6 to 3.2 eV too high.", "Energies are from the Fermi level, and states are counted down to −17 eV. A shell may have gaps between its marks, so its centre is a mean and needn't be a level. Weight in a distant band can pull a mark far out, and the centre too.", "Densities of states are of both spins, and are converged to about 5%, except beside narrow peaks and in dips. Those at the Fermi level are averaged over about 0.1 eV, so beside a steep edge they take in its tail.", "The rest of the states lies in shells that aren't named, such as most elements' outer s, or in no orbital, as between the atoms. Most metals' empty p shells aren't projected on, so their neighbours' counts and shares take in part of that weight.", "The remaining notes are on the crystal's structure and ground state.", "r²SCAN can give a metal moments that are too large, or that the real one lacks, and can choose the wrong order.", "r²SCAN's large moments on V made several metals' volumes over 5% too large in our tests."], "values": {"filled_shells": {"V 3d": {"electrons_per_atom": 4.1, "centre_eV": -1.4, "lower_mark_eV": -3.4, "upper_mark_eV": -0.4}, "Zn 3d": {"electrons_per_atom": 9.9, "centre_eV": -7.51, "lower_mark_eV": -8.2, "upper_mark_eV": -6.9}}, "states_at_the_fermi_level_per_eV_per_atom": 0.52, "mean_states_per_eV_per_atom_in_ranges_from_the_fermi_level": {"−1.5 to 0 eV": 0.92, "−0.3 to 0 eV": 0.64, "0 to 0.3 eV": 0.41, "0 to 1.5 eV": 0.68}, "shares_at_the_fermi_level_percent": {"V 3d": 80, "Zn 3d": 1, "the rest": 19}, "states_at_the_fermi_level_per_eV_per_atom_of_its_element": {"V 3d": 0.9, "Zn 3d": 0.012}}, "structure": {"cell": {"a": 4.883, "c": 25.958}, "sites": [["V", "6c", 0, 0, 0.1661], ["V", "6c", 0, 0, 0.3533], ["V", "6c", 0, 0, 0.4592], ["Zn", "3a", 0, 0, 0], ["Zn", "18h", 0.1643, 0.8357, 0.7445]], "relaxed_in": "r²SCAN", "starting_structure": "a guess, made by putting other elements into another crystal's structure, and relaxing or resizing it with learned potentials"}, "ground_state": {"method": "r²SCAN", "program": "our DFT code", "energy_above_hull_meV_per_atom": 43, "magnetic_order": "antiferromagnetic"}, "notes_on_the_results": {"notes": ["Within 1.5 eV of the Fermi level the density of states, per eV and atom and averaged over about 0.1 eV, is highest (1.13) at −0.95 eV. It stays above half of that from −2.48 to −0.03 eV, which reaches beyond those 1.5 eV. Within 1.5 eV of the Fermi level it is lowest (0.40) at +0.15 eV."]}, "run_times": {"this_property": ["Our DFT code, r²SCAN single point with density of states (26 atoms, 9×9×9 k-mesh, 16×16×16 k-mesh for the density of states, spin-polarised): 6.6 min on 16 vCPUs (AMD EPYC)."]}}